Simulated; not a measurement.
{"layers_of": "CHC", "formula": "C2H", "series": "Only the coverage changes.", "face": "CoAl(110)", "about": "Part of a network of reactions for the thermal atomic layer deposition of CoAl on itself. The slab was cut from the crystal at rev-vdW-DF2's lattice (a = 2.839 Å), and is 6.2 Å thick, with its lowest 50% of atoms held and Al and Co outermost. It's the face that NiAl and RhAl have lowest in rev-vdW-DF2, and its surface energy is 5% above that of CoAl's own lowest, (210), at the middle of the film's range of chemical potentials. In rev-vdW-DF2's tests of this slab with Cl, CO and an adatom, a finer k-mesh than the energies' moved an energy of adsorption by up to 0.02 eV (0.8%), a wider cell (where the site was the same) by 0.006 eV (0.3%), and more held layers by 0.04 eV (1.9%), where the percentages are of those energies' mean size. The clean slab has no moment in rev-vdW-DF2, but r²SCAN+rVV10 has a magnetic state that is 41 meV an atom lower, which isn't used.", "method": "Plane-wave PAW DFT in our DFT code. rev-vdW-DF2 made the structures and vibrations, from starts that learned potentials proposed, and r²SCAN+rVV10, optB88-vdW and RPBE are single points on those structures. optB88-vdW is close kin to rev-vdW-DF2, so their agreement shows little. RPBE has no dispersion, so it binds large fragments too weakly, to the slab and to each other. A star marks what is adsorbed. Energies are electronic, with no zero-point energy unless they say so. PET-MAD ran with D3 dispersion. The slab is Al32Co32, with its lowest 32 atoms held, in a cell of 0.91 nm² by 25 Å, with a dipole correction. Its k-mesh is 2×2 shifted for structures and 3×3 shifted for energies, which are extrapolated from a Gaussian smearing of 0.2 eV. Each energy had a search for lower electronic states. rev-vdW-DF2's also tested for a magnet, and the other methods have spin only where it found one. Each layer is the lowest that was found with every copy whole and touching the slab, and with no atom of the slab over about 1.8 Å from its site. It has to repeat with the cell, so an order that doesn't fit is missed. Copies may not come within bonding distance, of about 1.25 single bonds, except by metal, Si or B atoms, or as bare P. Nothing here tests a layer against breaking up, or against a compound of the film.", "known_errors": ["Against 9 binding energies of H, O and small molecules on Ru, Rh and Ir, derived from measurements, the mean absolute error was 0.33 eV (29% of the mean size) in rev-vdW-DF2, 0.49 (43%) in r²SCAN+rVV10, 0.33 (29%) in optB88-vdW and 0.29 (25%) in RPBE. In rev-vdW-DF2, all of them were too strong. RPBE's error is mostly that of NH₃ and two alkanes, which it binds too weakly or not at all. In rev-vdW-DF2, 7 differences between them of over 0.2 eV (0.61 on average) were 25% off, and 100% had the right sign. So rev-vdW-DF2 missed our pass mark (0.2 eV and 25%, with differences under 50% off and 85% right in sign). Trends between faces are barely tested. No measured case had a halogen, a precursor or a large ligand, or was on Mo or a compound.", "Against the 7 densest layers seen in vacuum on Ru and Rh, the mean absolute error was 0.10 of a layer (17% of the mean size) in rev-vdW-DF2, 0.14 (23%) in r²SCAN+rVV10, 0.10 (17%) in optB88-vdW and 0.08 (14%) in RPBE. Ours end where one more molecule binds by under 30 kT, partly at assumed temperatures, and Cl's and Br's were 56% and 31% too dense in rev-vdW-DF2, though slow sticking may limit the measured ones. Against 2 measured falls of binding with coverage on Ru, the mean absolute error was 0.18 eV (41% of the mean size) in rev-vdW-DF2, 0.15 (34%) in r²SCAN+rVV10, 0.18 (40%) in optB88-vdW and 0.07 (16%) in RPBE. So rev-vdW-DF2 met our pass mark (20% in the layers, and 0.2 eV and 50% in the falls). No measured case was of a large ligand, or on Mo or a compound.", "For 42 random fragments and faces, a search twice as long from another seed differed by 0.010 eV a copy on average over 216 counts (4% of their mean change with coverage), and 0.24 at worst, where no atom of the slab had moved by over 0.8 Å. Where one had, it was 0.037 eV a copy on average over 69 counts (11% of their mean change with coverage), and 0.23 at worst.", "In 54 random cases with no spin in the narrower cells, VASP's r²SCAN+rVV10 gave the changes in a copy's mean energy with coverage within 0.011 eV of this program's on average (2.4% of their mean size), and 0.05 eV at worst."], "search": "At each count the learned potential PET-MAD began 64 to 96 relaxations, of ordered and random arrangements and of changes to the lowest. Another learned potential also ranked the lowest, with short anneals. DFT relaxed up to 4 of each count, and a lower one may exist.", "reaction": "2 CH4(g) → CHC* + 3.5 H2(g)", "how_to_read": "A further copy's energy is the mean for those added since the row before. Structures have z from the clean slab's highest atom. Distances between copies leave out H. Only the last listed copy vibrates, with everything else still, and it needn't be a typical one.", "clean_face_in_rev-vdW-DF2": {"sides_Å": [[9.83, 0.0], [-3.28, 9.27]], "repeats_of_its_smallest_cell": 8, "work_function_eV": 5.0, "highest_atoms_Å": "Al 4.92 6.95 -2.12; Al 0.00 6.95 -2.12; Al 3.28 4.64 -2.12; Al 6.56 2.32 -2.12; Al -1.64 4.64 -2.12; Al 1.64 2.32 -2.12; Al 1.64 9.27 -2.12; Al -3.28 9.27 -2.12; Co 5.74 4.64 -2.14; Co 0.82 4.64 -2.14; Co 4.10 2.32 -2.14; Co 4.10 9.27 -2.14; Co -0.82 2.32 -2.14; Co -0.82 9.27 -2.14; Co 2.46 6.95 -2.14; Co -2.46 6.95 -2.14; Al 6.56 5.80 0.00; Al 1.64 5.79 0.00; Al 4.92 3.48 0.00; Al 8.19 1.16 0.00; Al 0.00 3.48 0.00; Al 3.28 1.16 0.00; Al 3.28 8.11 0.00; Al -1.64 8.11 0.00; Co 4.10 5.80 -0.20; Co -0.82 5.80 -0.20; Co 2.46 3.48 -0.20; Co 5.74 1.16 -0.20; Co 7.37 3.48 -0.20; Co 0.82 1.16 -0.20; Co 0.82 8.11 -0.20; Co 5.73 8.11 -0.20"}, "layers": [{"copies": 1, "per_nm²": 1.1, "each_further_copy_eV": {"rev-vdW-DF2": 2.43, "r²SCAN+rVV10": 2.58, "optB88-vdW": 2.46, "RPBE": 3.15, "range": "0.72 eV, 27% of their mean size (0.15 eV without RPBE)", "signs": "agree"}, "in_rev-vdW-DF2": {"copies_by_their_bonds": {"C to 1 Al and 2 Co (×2)": 1}, "bonds_to_the_slab_Å": {"C–Al": "1.90 to 2.14", "C–Co": "2.00 to 2.08"}, "mean_bader_charge_e": -1.48, "work_function_eV": 4.88, "largest_move_of_a_slab_atom_Å": 0.28, "the_last_copy's_wavenumbers_cm-1": "249 319 341 449 480 730 918 1468 3026", "structure_Å": "C 3.88 4.21 1.20; C 2.79 4.98 1.41; H 2.34 5.30 2.35"}}, {"copies": 2, "per_nm²": 2.2, "each_further_copy_eV": {"rev-vdW-DF2": 2.31, "r²SCAN+rVV10": 2.42, "optB88-vdW": 2.35, "RPBE": 3.04, "range": "0.73 eV, 29% of their mean size (0.11 eV without RPBE)", "signs": "agree"}, "mean_of_all_copies_eV": {"rev-vdW-DF2": 2.37, "r²SCAN+rVV10": 2.5, "optB88-vdW": 2.4, "RPBE": 3.09}, "in_rev-vdW-DF2": {"copies_by_their_bonds": {"C to 1 Al and 2 Co (×2)": 2}, "bonds_to_the_slab_Å": {"C–Al": "1.90 to 2.14", "C–Co": "1.99 to 2.10"}, "to_the_nearest_other_copy_Å": "3.83", "mean_bader_charge_e": -1.48, "work_function_eV": 4.78, "largest_move_of_a_slab_atom_Å": 0.27, "the_last_copy's_wavenumbers_cm-1": "257 318 350 458 484 729 925 1455 3021", "structure_Å": "C 2.29 1.94 1.20; C 1.13 2.61 1.38; H 0.64 2.91 2.31; C 7.20 1.94 1.20; C 6.05 2.61 1.38; H 5.56 2.91 2.31"}}, {"copies": 3, "per_nm²": 3.3, "each_further_copy_eV": {"rev-vdW-DF2": 2.28, "r²SCAN+rVV10": 2.34, "optB88-vdW": 2.31, "RPBE": 2.99, "range": "0.71 eV, 29% of their mean size (0.06 eV without RPBE)", "signs": "agree"}, "mean_of_all_copies_eV": {"rev-vdW-DF2": 2.34, "r²SCAN+rVV10": 2.45, "optB88-vdW": 2.37, "RPBE": 3.06}, "in_rev-vdW-DF2": {"copies_by_their_bonds": {"C to 1 Al and 2 Co (×2)": 3}, "bonds_to_the_slab_Å": {"C–Al": "1.90 to 2.14", "C–Co": "1.99 to 2.10"}, "to_the_nearest_other_copy_Å": "3.85", "mean_bader_charge_e": -1.48, "work_function_eV": 4.71, "largest_move_of_a_slab_atom_Å": 0.28, "the_last_copy's_wavenumbers_cm-1": "254 316 346 457 483 729 923 1456 3023", "structure_Å": "C 0.58 6.46 1.21; C -0.45 7.31 1.39; H -0.90 7.67 2.32; C 2.26 1.88 1.19; C 1.17 2.65 1.35; H 0.69 2.99 2.28; C 7.22 1.94 1.21; C 6.07 2.62 1.39; H 5.58 2.92 2.33"}}, {"copies": 4, "per_nm²": 4.4, "each_further_copy_eV": {"rev-vdW-DF2": 2.13, "r²SCAN+rVV10": 2.14, "optB88-vdW": 2.16, "RPBE": 2.86, "range": "0.73 eV, 31% of their mean size (0.03 eV without RPBE)", "signs": "agree"}, "mean_of_all_copies_eV": {"rev-vdW-DF2": 2.29, "r²SCAN+rVV10": 2.37, "optB88-vdW": 2.32, "RPBE": 3.01}, "in_rev-vdW-DF2": {"copies_by_their_bonds": {"C to 1 Al and 2 Co (×2)": 4}, "bonds_to_the_slab_Å": {"C–Al": "1.90 to 2.15", "C–Co": "2.01 to 2.08"}, "to_the_nearest_other_copy_Å": "3.80 to 3.89", "mean_bader_charge_e": -1.47, "work_function_eV": 4.61, "largest_move_of_a_slab_atom_Å": 0.26, "the_last_copy's_wavenumbers_cm-1": "268 329 347 465 490 735 925 1450 3012", "structure_Å": "C 4.30 7.39 1.17; C 5.39 6.62 1.39; H 5.83 6.31 2.34; C 0.61 6.49 1.19; C -0.48 7.27 1.37; H -0.92 7.61 2.32; C 2.26 1.88 1.21; C 1.17 2.65 1.36; H 0.69 2.99 2.30; C 7.19 1.90 1.18; C 6.10 2.66 1.37; H 5.63 2.97 2.32"}}, {"copies": 5, "per_nm²": 5.5, "each_further_copy_eV": {"rev-vdW-DF2": 3.46, "r²SCAN+rVV10": 3.68, "optB88-vdW": 3.51, "RPBE": 4.2, "range": "0.74 eV, 20% of their mean size (0.22 eV without RPBE)", "signs": "agree"}, "mean_of_all_copies_eV": {"rev-vdW-DF2": 2.52, "r²SCAN+rVV10": 2.63, "optB88-vdW": 2.56, "RPBE": 3.25}, "in_rev-vdW-DF2": {"copies_by_their_bonds": {"C to 1 Al and 2 Co (×2)": 4, "C to 1 Al and 1 Co; C to 2 Al and 2 Co": 1}, "bonds_to_the_slab_Å": {"C–Al": "1.91 to 2.46", "C–Co": "1.87 to 2.10"}, "to_the_nearest_other_copy_Å": "2.75 to 3.25", "mean_bader_charge_e": -1.35, "work_function_eV": 4.26, "largest_move_of_a_slab_atom_Å": 0.67, "the_last_copy_is_bonded": "C to 1 Al and 1 Co; C to 2 Al and 2 Co", "the_last_copy's_wavenumbers_cm-1": "138 367 402 464 488 646 831 1577 3168", "structure_Å": "C 7.36 2.10 1.23; C 6.28 2.88 1.40; H 5.78 3.22 2.31; C 4.30 7.38 1.20; C 5.40 6.62 1.36; H 5.90 6.31 2.29; C -0.99 7.02 1.30; C 0.04 6.18 1.50; H 0.50 5.75 2.40; C 2.28 1.88 1.21; C 1.17 2.63 1.37; H 0.67 2.93 2.30; C 1.73 9.41 0.95; C 1.58 8.44 1.82; H 1.75 8.12 2.84"}}, {"copies": 6, "per_nm²": 6.6, "each_further_copy_eV": {"rev-vdW-DF2": 3.57, "r²SCAN+rVV10": 3.82, "optB88-vdW": 3.59, "RPBE": 4.32, "range": "0.75 eV, 20% of their mean size (0.25 eV without RPBE)", "signs": "agree"}, "mean_of_all_copies_eV": {"rev-vdW-DF2": 2.69, "r²SCAN+rVV10": 2.83, "optB88-vdW": 2.73, "RPBE": 3.43}, "in_rev-vdW-DF2": {"copies_by_their_bonds": {"C to 1 Al and 2 Co (×2)": 4, "C to 1 Co; C to 2 Al and 2 Co": 1, "C to 1 Al and 1 Co; C to 2 Al and 2 Co": 1}, "bonds_to_the_slab_Å": {"C–Al": "1.92 to 2.46", "C–Co": "1.87 to 2.10"}, "to_the_nearest_other_copy_Å": "2.73 to 3.05", "mean_bader_charge_e": -1.26, "work_function_eV": 3.97, "largest_move_of_a_slab_atom_Å": 0.71, "the_last_copy_is_bonded": "C to 1 Al and 1 Co; C to 2 Al and 2 Co", "the_last_copy's_wavenumbers_cm-1": "133 360 401 463 484 644 827 1591 3171", "structure_Å": "C 7.31 2.10 1.26; C 6.24 2.90 1.41; H 5.74 3.27 2.31; C 4.44 7.63 1.23; C 5.54 6.87 1.38; H 6.08 6.55 2.27; C -0.96 7.01 1.31; C 0.08 6.18 1.51; H 0.54 5.74 2.40; C 2.03 1.36 1.30; C 0.89 2.05 1.50; H 0.28 2.30 2.38; C 3.34 4.77 0.98; C 2.79 4.06 1.93; H 2.69 3.87 3.00; C 1.71 9.41 0.96; C 1.58 8.44 1.82; H 1.73 8.12 2.85"}}, {"copies": 7, "per_nm²": 7.7, "each_further_copy_eV": {"rev-vdW-DF2": 4.71, "r²SCAN+rVV10": 4.94, "optB88-vdW": 4.67, "RPBE": 5.64, "range": "0.97 eV, 19% of their mean size (0.27 eV without RPBE)", "signs": "agree"}, "mean_of_all_copies_eV": {"rev-vdW-DF2": 2.98, "r²SCAN+rVV10": 3.13, "optB88-vdW": 3.01, "RPBE": 3.74}, "in_rev-vdW-DF2": {"copies_by_their_bonds": {"C to 1 Al and 2 Co (×2)": 4, "C to 1 Co; C to 2 Al and 2 Co": 1, "C to 1 Al and 1 Co; C to 2 Al and 2 Co": 1, "C to 1 Al and 1 Co": 1}, "bonds_to_the_slab_Å": {"C–Al": "1.90 to 2.25", "C–Co": "1.83 to 2.11"}, "to_the_nearest_other_copy_Å": "2.44 to 3.02", "mean_bader_charge_e": -1.18, "work_function_eV": 3.97, "largest_move_of_a_slab_atom_Å": 0.42, "the_last_copy_is_bonded": "C to 1 Al and 1 Co", "the_last_copy's_wavenumbers_cm-1": "113 135 293 377 466 480 624 1903 3350", "structure_Å": "C 3.11 4.64 0.90; C 3.55 5.70 1.56; H 3.50 6.16 2.55; C 10.47 -0.67 1.19; C 9.37 0.06 1.38; H 8.92 0.44 2.30; C 5.91 2.92 1.21; C 7.03 2.21 1.38; H 7.50 1.85 2.30; C 0.28 6.95 0.86; C 0.26 5.82 1.51; H 0.48 5.30 2.44; C 5.74 -0.39 1.34; C 4.64 0.36 1.50; H 4.18 0.77 2.40; C 0.82 2.66 1.36; C 1.93 1.93 1.52; H 2.39 1.53 2.43; C 7.68 5.46 1.55; C 7.03 5.55 2.59; H 6.45 5.57 3.49"}}, {"copies": 8, "per_nm²": 8.8, "each_further_copy_eV": {"rev-vdW-DF2": 5.1, "r²SCAN+rVV10": 5.41, "optB88-vdW": 5.15, "RPBE": 6.04, "range": "0.94 eV, 17% of their mean size (0.31 eV without RPBE)", "signs": "agree"}, "mean_of_all_copies_eV": {"rev-vdW-DF2": 3.25, "r²SCAN+rVV10": 3.42, "optB88-vdW": 3.27, "RPBE": 4.03}, "in_rev-vdW-DF2": {"copies_by_their_bonds": {"C to 1 Al and 2 Co (×2)": 5, "C to 1 Al and 1 Co; C to 2 Al and 2 Co": 2, "C to 1 Al and 1 Co": 1}, "bonds_to_the_slab_Å": {"C–Al": "1.90 to 2.47", "C–Co": "1.83 to 2.13"}, "to_the_nearest_other_copy_Å": "2.35 to 2.83", "mean_bader_charge_e": -1.12, "work_function_eV": 3.77, "largest_move_of_a_slab_atom_Å": 0.58, "the_last_copy_is_bonded": "C to 1 Al and 1 Co", "the_last_copy's_wavenumbers_cm-1": "131 154 301 377 420 450 584 1880 3351", "structure_Å": "C 10.36 -0.61 1.24; C 9.36 0.26 1.39; H 8.90 0.61 2.32; C 3.20 4.51 0.89; C 4.14 4.94 1.68; H 4.57 4.89 2.67; C 8.64 4.16 1.18; C 7.61 5.00 1.30; H 7.10 5.36 2.21; C 0.73 6.12 1.37; C -0.35 6.86 1.64; H -0.96 7.19 2.48; C 1.78 9.34 0.87; C 0.89 9.00 1.75; H 0.51 9.07 2.76; C 5.77 2.78 1.25; C 6.90 2.09 1.44; H 7.42 1.76 2.34; C 2.35 1.69 1.28; C 1.29 2.46 1.50; H 0.76 2.87 2.36; C 4.10 7.30 1.64; C 3.85 7.80 2.74; H 3.66 8.29 3.68"}}, {"copies": 9, "per_nm²": 9.9, "each_further_copy_eV": {"rev-vdW-DF2": 5.43, "r²SCAN+rVV10": 6.33, "optB88-vdW": 5.1, "RPBE": 5.74, "range": "1.23 eV, 22% of their mean size (1.23 eV without RPBE)", "signs": "agree"}, "mean_of_all_copies_eV": {"rev-vdW-DF2": 3.49, "r²SCAN+rVV10": 3.74, "optB88-vdW": 3.48, "RPBE": 4.22}, "in_rev-vdW-DF2": {"copies_by_their_bonds": {"C to 1 Al and 2 Co (×2)": 3, "C to 1 Al": 1, "C to 1 Al and 1 Co; C to 2 Al and 2 Co": 1, "C to 1 Co; C to 2 Al and 2 Co": 1, "C to 1 Al; C to 1 Al and 2 Co": 1, "C to 1 Al and 2 Co": 1, "C to 1 Al and 1 Co": 1}, "bonds_to_the_slab_Å": {"C–Al": "1.89 to 2.42", "C–Co": "1.83 to 2.13"}, "to_the_nearest_other_copy_Å": "2.38 to 2.97", "mean_bader_charge_e": -0.99, "work_function_eV": 3.8, "largest_move_of_a_slab_atom_Å": 0.8, "the_last_copy_is_bonded": "C to 1 Al and 2 Co (×2)", "the_last_copy's_wavenumbers_cm-1": "354 383 417 467 516 744 933 1414 3031", "structure_Å": "C 5.88 2.75 1.22; C 7.03 2.13 1.42; H 7.56 1.75 2.30; C 3.38 1.35 2.75; C 3.33 1.39 3.97; H 3.30 1.42 5.04; C 2.44 5.12 1.20; C 3.48 4.34 1.45; H 4.01 3.96 2.32; C 0.05 7.22 0.90; C -0.06 6.17 1.67; H 0.14 5.78 2.66; C 4.82 6.81 0.84; C 5.36 7.52 1.77; H 5.47 7.78 2.82; C 1.22 2.68 1.21; C 0.51 3.03 2.19; H 0.00 3.26 3.11; C 2.18 8.90 1.33; C 2.63 8.62 2.46; H 2.94 8.44 3.48; C 7.59 5.23 1.61; C 7.02 5.21 2.71; H 6.44 5.02 3.60; C -3.58 9.88 1.33; C -2.43 9.17 1.46; H -1.84 8.84 2.32"}}], "denser_layers": "The search stopped once further copies bound over 3.5 eV more weakly than a lone one on PET-MAD. The last rows may lie past any real saturation.", "unevenness": "In rev-vdW-DF2 these counts lie above patches of a thinner and a denser layer: 2 (0.17 eV a cell), 3 (0.16 eV a cell). Either the copies gather into islands, or the cell or the search missed a lower arrangement.", "lower_structures": ["In rev-vdW-DF2, with 9 in the cell, a start in which two copies came within bonding distance ended 1.23 eV a cell lower, so that layer is at best metastable."], "whether_the_methods_agree_on_further_copies": {"margin_eV": 0.05, "on_each_member's_sign": {"agree": 9, "disagree": 0}, "on_each_pair's_order": {"agree": 34, "disagree": 1, "too_close_to_tell": 1}}, "run_times": ["a search for a fragment's layers with the learned potential PET-MAD (91 atoms): 1,838 s on 16 vCPUs (AMD EPYC).", "anneals by molecular dynamics, and relaxations with a learned potential, and not DFT, 9 runs (67 to 91 atoms): 84 to 120 s each on one shared H100.", "relaxations with a learned potential, and not DFT, 9 runs (67 to 91 atoms): 1 to 3 s each on one shared H100.", "rev-vdW-DF2 relaxation of a slab in our DFT code, 38 runs (64 to 91 atoms): 17 to 176 s each on 16 vCPUs (AMD EPYC).", "rev-vdW-DF2 single point on a slab in our DFT code, with a search for lower electronic states, 11 runs (64 to 91 atoms): 11 to 868 s each on 16 vCPUs (AMD EPYC).", "r²SCAN+rVV10 single point on a slab in our DFT code, with a search for lower electronic states, 10 runs (64 to 91 atoms): 66 to 176 s each on 16 vCPUs (AMD EPYC).", "optB88-vdW single point on a slab in our DFT code, with a search for lower electronic states, 10 runs (64 to 91 atoms): 23 to 54 s each on 16 vCPUs (AMD EPYC).", "RPBE single point on a slab in our DFT code, with a search for lower electronic states, 10 runs (64 to 91 atoms): 18 to 42 s each on 16 vCPUs (AMD EPYC).", "rev-vdW-DF2 force constants of an adsorbate by finite differences in our DFT code, 9 runs (67 to 91 atoms): 209 to 289 s each on 16 vCPUs (AMD EPYC, Intel Xeon)."]}